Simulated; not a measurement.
{"formula": "Ca(PF6)2", "space_group": "P-4m2", "property": "band gap", "method": {"name": "HSE06, without phonons or spin–orbit coupling, but for the values that name the coupling", "program": "dft", "known_error": "In our tests on 19 halides to which it gave over 6 eV, HSE06 was 2 eV narrower than the measured gap on average."}, "structure": {"cell": {"a": 5.118, "c": 7.269}, "sites": [["Ca", "1a", 0, 0, 0], ["P", "2g", 0, 0.5, 0.2537], ["F", "2g", 0, 0.5, 0.0209], ["F", "2g", 0, 0.5, 0.4673], ["F", "8l", 0.2203, 0.2743, 0.2398]], "relaxed_in": "r²SCAN+rVV10", "starting_structure": "a calculated one, made by putting other elements into a structure from the Materials Project or the Crystallography Open Database and relaxing it with the learned potential PET-OMat"}, "values": {"band_gap_eV": 10.34, "gap_type": "indirect, but nearly direct", "valence_top_at": "M", "conduction_bottom_at": "Γ", "least_direct_gap_eV": 10.36, "least_direct_gap_at": "Γ", "band_gap_with_spin_orbit_eV": 10.34}, "ground_state": {"method": "r²SCAN+rVV10", "program": "dft", "energy_above_hull_meV_per_atom": 21, "band_gap_eV": 8.76, "magnetic_order": "none"}, "notes_on_the_results": {"notes": ["Spin–orbit coupling doesn't change the gap in r²SCAN on this structure, and so is taken not to change HSE06's."]}, "run_times": {"this_property": ["HSE06 single point (15 atoms, 32 k-points): 20 s on 16 vCPUs (AMD EPYC).", "r²SCAN single point, 2 runs (15 atoms): 7 s (64 k-points) and 21 s (192 k-points) on 4 vCPUs.", "r²SCAN single point with band energies, 2 runs (15 atoms, 64 k-points): 9 s (bands at 6 k-points) and 32 s (bands at 39 k-points) on 4 vCPUs (AMD EPYC).", "r²SCAN+SOC single point with band energies (15 atoms, 64 k-points, with a search for the band edges): 71 s on 16 vCPUs (AMD EPYC).", "Together these used 29 vCPU-minutes.", "Of these, the runs added for a study of the band edges with spin–orbit coupling used 24 vCPU-minutes."]}}